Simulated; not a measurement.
{"formula": "YCoRuSi2", "space_group": "I-4m2", "property": "relaxed structure and formation energy", "method": {"name": "r²SCAN", "program": "dft", "known_error": "On alloys and other crystals with few anions or none in our tests, it missed measured formation enthalpies by 0.05 eV per atom and volumes by 1.5% on average. Its competing phases and elements may have used any of our builds. Put on one zero, their energies agreed within 0.13 meV per atom in nine of ten, but about one magnetic run in fifty ended in another state."}, "notes": ["A learned potential took the relaxation's first steps, and DFT finished it. No distortion of lower symmetry was looked for, except any that an order of spins or orbitals brings, so the crystal may be unstable against one.", "The hull is built from a list of measured and predicted phases of these elements, in the same method. Most of those were relaxed by a learned potential and then loosely by DFT, which in a few left the potential's cell as it was.", "In our tests the cohesive energies of 22 transition metals missed by 0.4 eV per atom on average, and a compound carries its elements' errors in proportion.", "The states at the Fermi level are averaged over about 0.1 eV.", "Our list of phases has no other structure of this formula, so none was compared.", "r²SCAN puts the magnetic metals Cr, Fe and Co too low in energy beside many of their compounds, so one that has been made can seem unstable, most of all where that element is among its competing phases. In our tests, the formation energies of CoSb, Co₂P, Zr₂Co, HfCo₂, FeGe, FeSi and Cr₃Si lay about 0.1 to 0.2 eV per atom above measured ones, but those of Pt's alloys with Cr or Fe (CrPt₃, FePt, FePt₃ and Fe₃Pt) lay about as far below."], "values": {"formation_energy_eV_per_atom": -0.86, "energy_above_hull_meV_per_atom": 5, "cohesive_energy_eV_per_atom": 5.76, "band_gap_eV": 0.0, "states_at_fermi_level_per_eV_per_atom": 0.37, "unenhanced_sommerfeld_coefficient_mJ_per_K2_per_mol_of_atoms": 0.87, "density_g_per_cm3": 6.52, "volume_Å3_per_atom": 15.54, "magnetic_order": "none", "dimensions_of_bonding": 3, "is_polar": false, "nearest_neighbours_Å": {"Co–Si": 2.32, "Ru–Si": 2.32, "Y–Si": 3.1}, "neighbours": {"Y": "8 Si at 3.10 Å, 4 Co at 3.14 Å and 4 Ru at 3.14 Å [2 more Si at 3.59 Å]", "Co": "4 Si at 2.32 Å, 4 Ru at 2.83 Å and 4 Y at 3.14 Å", "Ru": "4 Si at 2.32 Å, 4 Co at 2.83 Å and 4 Y at 3.14 Å", "Si": "2 Co at 2.32 Å, 2 Ru at 2.32 Å, 1 Si at 2.52 Å and 4 Y at 3.10 Å [1 more Y at 3.59 Å]"}, "lowest_mixture_of_other_formulas": [{"formula": "YCo2Si2", "space_group": "I4/mmm", "share_of_atoms": 0.5, "formation_energy_eV_per_atom": -0.76, "structure_is_from": "the Materials Project"}, {"formula": "YRu2Si2", "space_group": "I4/mmm", "share_of_atoms": 0.5, "formation_energy_eV_per_atom": -0.97, "structure_is_from": "the Materials Project"}], "energy_above_that_mixture_meV_per_atom": 5}, "structure": {"cell": {"a": 4.002, "c": 9.7}, "sites": [["Y", "2a", 0, 0, 0], ["Co", "2c", 0, 0.5, 0.25], ["Ru", "2d", 0, 0.5, 0.75], ["Si", "4e", 0, 0, 0.3702]], "relaxed_in": "r²SCAN", "before_relaxation": {"source": "a calculated one, made by putting other elements into a structure from the Materials Project or the Crystallography Open Database and relaxing it with the learned potential PET-OMat", "space_group": "I-4m2", "cell": {"a": 4.023, "c": 9.739}, "sites": [["Y", "2a", 0, 0, 0], ["Co", "2c", 0, 0.5, 0.25], ["Ru", "2d", 0, 0.5, 0.75], ["Si", "4e", 0, 0, 0.3711]]}}, "notes_on_the_results": {"notes": ["The formation energy is relative to hcp Y (ferromagnetic in r²SCAN, unlike the real metal; the moments lower that metal by about 40 meV per Y atom), ferromagnetic fcc Co (lower in r²SCAN than its usual form), hcp Ru and diamond Si.", "No lower state came from starting with parallel or opposed spins."]}, "run_times": {"relaxation_and_ground_state": ["r²SCAN single point, 10 runs: from 3 s (5 atoms, 400 k-points, light settings) to 28 s (10 atoms, 256 k-points, spin-polarised, light settings) on 4 vCPUs (AMD EPYC), summing to 1.8 min.", "r²SCAN single point (10 atoms, 256 k-points, spin-polarised, light settings): 16 s on 16 vCPUs (AMD EPYC).", "r²SCAN relaxation (5 atoms, 512 k-points, 5 steps): 14 s on 4 vCPUs (AMD EPYC).", "r²SCAN single point with band energies (5 atoms, 576 k-points, bands at 284 k-points): 16 s on 4 vCPUs (AMD EPYC).", "Together these used 13 vCPU-minutes."]}}